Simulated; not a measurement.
{"formula": "Rb2CuVS4", "space_group": "Fddd", "property": "vacancy", "of": {"defect": "Rb vacancy", "charge": 0}, "method": {"name": "r²SCAN+rVV10 supercell, relaxed in a fixed cell", "program": "dft", "known_error": "In 25 pure metals the vacancy's energy was 0.3 eV from the measured one on average and up to 1.1 eV off, and five vacancies other than O's in compounds with a gap were 0.2 to 1.1 eV too low; no alloy or metallic compound was checked, and of magnetic compounds only two oxides, whose O vacancies were 0.3 and 0.9 eV too high."}, "notes": ["It is in a supercell of 64 atoms that repeats every 10.8 Å.", "In the compound the chemical potential of Rb is at most its element's, and wherever it is lower, the vacancy costs less by as much.", "This functional tends to spread holes that may really be localised, with a distortion and a deep level, and no starting structure was made to localise a single one.", "Only the neutral defect was calculated, though in a crystal with a gap a charged one may cost less.", "The remaining notes are on the crystal's structure and ground state.", "r²SCAN+rVV10 puts Cu's and Ag's filled d levels too high, so such a compound's gap is typically 0.6 to 1.1 eV too narrow, and can close."], "caution": "Some of these results are doubtful; see the notes after them.", "structure": {"origin_choice": 2, "cell": {"a": 5.405, "b": 13.221, "c": 23.186}, "sites": [["Rb", "16g", 0.125, 0.125, 0.4462], ["Cu", "8a", 0.125, 0.125, 0.125], ["V", "8b", 0.125, 0.125, 0.625], ["S", "32h", 0.1073, 0.2801, 0.9286]], "relaxed_in": "r²SCAN+rVV10", "starting_structure": "a measured one from the Crystallography Open Database"}, "values": {"formation_energy_with_its_atom_put_in_its_element_eV": 3.8, "the_same_with_no_atom_moved_eV": 3.88, "element_as": "bcc Rb (space group Im-3m)", "change_of_net_moment_muB": null}, "ground_state": {"method": "r²SCAN+rVV10", "program": "dft", "energy_above_hull_meV_per_atom": 0, "magnetic_order": "none"}, "notes_on_the_results": {"notes": ["Relaxing moves the nearest atoms: 8 S by between 0.03 Å inwards and 0.12 Å outwards; 2 Cu by 0.03 Å outwards; 2 V by 0.02 Å outwards.", "It has a moment of 0.30 μB. This cell's electrons don't divide between the spins in whole numbers, as a lone defect's would, so its moment is unsure. The crystal's gap in r²SCAN+rVV10 is 1.45 eV, and the vacancy leaves 1.0 holes in the valence band or near it. Electrons or holes crowd the band of so small a cell, and an estimate of that, 0.02 eV, has been taken off the energy.", "A learned potential (PET-OMat) gave DFT its first guess, and found no other low minimum by pushing the atoms around this vacancy."]}, "run_times": {"this_property": ["The learned potential PET-OMat, relaxations of a supercell with a vacancy (63 atoms, 1 defect position): 33 s on 16 vCPUs (AMD EPYC).", "r²SCAN+rVV10 relaxation in a fixed cell, 3 runs (6 k-points): from 20 s (64 atoms, 4 steps) to 52 s (63 atoms, spin-polarised, 2 steps) on 16 vCPUs (AMD EPYC), summing to 1.7 min.", "r²SCAN+rVV10 single point, 4 runs (63 atoms, spin-polarised): from 55 s to 87 s (both of those: 6 k-points) on 16 vCPUs (AMD EPYC), summing to 4.8 min.", "r²SCAN+rVV10 single point, 2 runs (16 atoms): 16 s (48 k-points) and 19 s (24 k-points) on 4 vCPUs (AMD EPYC).", "Together these used 1.9 vCPU-hours.", "Its runs, timed or not, include those on the perfect crystal, but not any shared ones behind its element's energy."]}}